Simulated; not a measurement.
{"formula": "HgZn(SCN)4", "space_group": "I-4", "property": "band gap under pressure", "method": {"name": "r²SCAN, from cells of slightly less and more volume with the shape and atoms relaxed, at 0 K", "program": "dft", "known_error": "In our tests of r²SCAN on nine mostly stiff crystals without moments, the gap's dE/d ln V was on average 1.0 eV from the measured one and its dE/dP 7 meV per GPa, though a soft crystal's error per GPa can be many times that."}, "notes": ["The slopes leave out spin–orbit coupling, which can change them.", "The remaining notes are on the crystal's structure and ground state.", "The gap in r²SCAN is typically 20 to 30% too narrow, by our tests."], "caution": "Some of these results are doubtful; see the notes after them.", "values": {"gap_slope_with_pressure_meV_per_GPa": -152, "gap_slope_with_log_volume_eV": 0.94, "least_direct_gap_slope_with_log_volume_eV": 1.11, "hydrostatic_bulk_modulus_GPa": 6.2}, "structure": {"cell": {"a": 11.131, "c": 4.587}, "sites": [["Hg", "2a", 0, 0, 0], ["Zn", "2c", 0, 0.5, 0.25], ["C", "8g", 0.0743, 0.2763, 0.8867], ["N", "8g", 0.0447, 0.3617, 0.0146], ["S", "8g", 0.1185, 0.1586, 0.7016]], "relaxed_in": "r²SCAN", "starting_structure": "a measured one from the Crystallography Open Database"}, "ground_state": {"method": "r²SCAN", "program": "dft", "energy_above_hull_meV_per_atom": 274, "band_gap_eV": 2.86, "band_gap_with_spin_orbit_eV": 2.86, "magnetic_order": "none"}, "notes_on_the_results": {"notes": ["With 2% less and more volume (steps of 0.02 in ln V), and the shape and atoms relaxed, the pressure changes by +0.14 and −0.11 GPa, which is a bulk modulus of 6.2 GPa. Each 1% of volume changes a by −0.02% and c by 1.05%.", "The r²SCAN gap changes by −16 meV when squeezed and by +21 meV when stretched, so dE/d ln V is 0.94 eV and dE/dP is −151.5 meV per GPa.", "The least direct gap changes by −22 meV when squeezed and by +22 meV when stretched, so its dE/d ln V is 1.11 eV and its dE/dP is −179.2 meV per GPa.", "A slope of under 1 eV in the volume is within the method's error, so even its sign is unsure."]}, "run_times": {"this_property": ["r²SCAN relaxation in a fixed cell, 5 runs (14 atoms, 160 k-points): from 9 s (1 step) to 17 s (5 steps) on 16 vCPUs (AMD EPYC), summing to 65 s.", "r²SCAN single point with band energies, 3 runs (14 atoms, 45 k-points, bands at 39 k-points): 15 s each on 4 vCPUs (AMD EPYC), summing to 45 s.", "Together these used 20 vCPU-minutes."]}}